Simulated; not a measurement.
{"fragment": "Al(CH3)2Cl", "formula": "AlC2H6Cl", "covered_by": "F*, 14 in the cell, or 13.0 a nm²", "face": "RuAl(100)", "about": "Part of a network of reactions for the thermal atomic layer deposition of RuAl on itself. The slab was cut from the crystal at rev-vdW-DF2's lattice (a = 2.993 Å), and is 8.8 Å thick, with its lowest 57% of atoms held and Al outermost. In rev-vdW-DF2 it had the lowest surface energy of 8 endings of 5 low-index faces that aren't polar, each in its smallest cell, at chemical potentials midway between those of the film's equilibria with its two neighbouring solids. In rev-vdW-DF2's tests of this slab with Cl, CO and an adatom, a finer k-mesh than the energies' moved an energy of adsorption by up to 0.02 eV (0.9%), a wider cell (where the site was the same) by 0.02 eV (0.9%), and more held layers by 0.02 eV (1.2%), where the percentages are of those energies' mean size.", "method": "Plane-wave PAW DFT in our DFT code. rev-vdW-DF2 made the structures and vibrations, from starts that learned potentials proposed, and r²SCAN+rVV10, optB88-vdW and RPBE are single points on those structures. optB88-vdW is close kin to rev-vdW-DF2, so their agreement shows little. RPBE has no dispersion, so it binds large fragments too weakly, to the slab and to each other. A star marks what is adsorbed. Energies are electronic, with no zero-point energy unless they say so. PET-MAD ran with D3 dispersion. The slab is Al48Ru36, with its lowest 48 atoms held, in a cell of 1.07 nm² by 27.5 Å, with a dipole correction. Its k-mesh is 2×2 shifted for structures and 3×3 for energies, which are extrapolated from a Gaussian smearing of 0.2 eV. Each energy had a search for lower electronic states. rev-vdW-DF2's also tested for a magnet, and the other methods have spin only where it found one. In a bond or a structure the slab's atoms are marked (s) and the layer's (l), and z is from the slab's highest atom under the layer alone. Atoms count as bonded within 1.22 times the sum of their covalent radii plus 0.1 Å, and hollows of different stacking aren't told apart. Wavenumbers are with the slab held still, so by the reduced mass the stretch of a bond to one of its atoms is too low, by up to about half where that atom is much the lighter. The layer is held still too, so the stretch of a heavy atom's bond to one of its light atoms can be several times too low. The layer's copies are spectators, and whatever the equation names is added to them. Every structure has that same count, which stay whole on the slab but are arranged anew, and its energy is taken against the layer alone, as its own search arranged it, which needn't be the lowest way. What is added can squeeze the spectators into the rest of a small cell, which can cost more than on a wide face at this coverage. Only a metal atom that is added, bare or in a complex, may bond to spectators, and not if one of its ligands is their like. Any other bond to one counts as another species, and so as another step. Whether such a layer would form, or last at a process's temperature, isn't tested here.", "the_layer_alone_in_rev-vdW-DF2": {"copies_by_their_bonds": {"F to 2 Al": 10, "F to 1 Al": 4}, "it_rebuilds_the_face": "It moves atoms of the slab by up to about 1.0 Å."}, "known_errors": ["Against 9 binding energies of H, O and small molecules on Ru, Rh and Ir, derived from measurements, the mean absolute error was 0.33 eV (29% of the mean size) in rev-vdW-DF2, 0.49 (43%) in r²SCAN+rVV10, 0.33 (29%) in optB88-vdW and 0.29 (25%) in RPBE. In rev-vdW-DF2, all of them were too strong. RPBE's error is mostly that of NH₃ and two alkanes, which it binds too weakly or not at all. In rev-vdW-DF2, 7 differences between them of over 0.2 eV (0.61 on average) were 25% off, and 100% had the right sign. So rev-vdW-DF2 missed our pass mark (0.2 eV and 25%, with differences under 50% off and 85% right in sign). Trends between faces are barely tested. No measured case had a halogen, a precursor or a large ligand, or was on Mo or a compound.", "In all 26 whole reactions that were checked against tabulated enthalpies (of metal halides, carbonyls and RuO₄), all four methods put the way from the gaseous precursor to the film too far uphill, by a mean 1.6 to 1.9 eV a molecule (47% to 57% of the mean size). Their spread doesn't show this error, and how it's shared among the steps is unknown.", "That check is of clean faces. Among spectators only two values were checked, water's binding among O on Ru and CO's barrier to burning among O on Rh (with 0.44 of a layer, against the measured 0.5), and the mean absolute error was 0.18 eV (20% of the mean size) in rev-vdW-DF2, 0.33 (37%) in r²SCAN+rVV10, 0.18 (21%) in optB88-vdW and 0.27 (30%) in RPBE. These are too few for a pass.", "A lower arrangement may exist. A fragment that is no step's reactant has seldom had such a start.", "Of 161 random states and tops on covered faces, a search twice as long from another seed found one lower by over 0.1 eV for 29 (18%), by 1.12 eV at most, and only a higher one for 25. It found one for 1 of the 2 that had none.", "In 14 random cases with no spin in the narrower cells, VASP's r²SCAN+rVV10 gave the saddles' heights over their two ends within 0.008 eV of this program's on average (1.0% of their mean size), and 0.04 eV at worst."], "search": "The learned potential PET-MAD relaxed 112 starts, and then 96 changes to the lowest. The starts brought the free molecule down onto the layer or into a hole in it, or took its poses from the clean face, so a lower form may lie behind a barrier. Some were set aside, as it broke up (2 starts). Another learned potential relaxed the lowest again. DFT relaxed 6 of the proposed structures.", "reaction": "Al(CH3)2Cl(g) → Al(CH3)2Cl*", "its_energy_eV": {"covered": {"rev-vdW-DF2": -1.52, "r²SCAN+rVV10": -1.75, "optB88-vdW": -1.67, "RPBE": -0.26, "range": "1.49 eV, 115% of their mean size (0.23 eV without RPBE)", "signs": "agree"}, "clean": {"rev-vdW-DF2": -1.77, "r²SCAN+rVV10": -1.95, "optB88-vdW": -1.79, "RPBE": -0.88}}, "rise_from_the_clean_face_eV": {"rev-vdW-DF2": 0.25, "r²SCAN+rVV10": 0.2, "optB88-vdW": 0.12, "RPBE": 0.62, "range": "0.50 eV, 168% of their mean size (0.13 eV without RPBE)", "signs": "agree"}, "in_rev-vdW-DF2": {"bonded": "Cl to 1 Al; Al to a spectator's F", "bonded_on_the_clean_face": "Al to 4 Al and 1 Ru; C to 1 Al; Cl to 1 Al", "bonds_to_the_slab_Å": {"Cl10–Al(s)": [2.32]}, "own_bonds_Å": {"Al1–C2": 1.94, "Al1–C6": 1.94, "Al1–Cl10": 2.39}, "bader_charge_e": 0.08, "bader_charges_e": {"Al1": 2.33, "C2": -0.74, "C6": -0.74, "Cl10": -0.84}, "work_function_eV": {"the_layer_alone": 6.66, "with_it": 5.55}, "to_the_nearest_spectators_Å": ["Al1–F(l) 1.85", "H8–F(l) 2.42", "H5–F(l) 2.43"], "structure_Å": "Al1 0.00 0.00 2.55; C2 0.75 1.58 3.39; H3 -0.02 2.37 3.46; H4 1.06 1.35 4.42; H5 1.61 2.01 2.86; C6 -1.17 -1.30 3.39; H7 -2.19 -0.90 3.48; H8 -1.23 -2.26 2.86; H9 -0.82 -1.51 4.42; Cl10 1.78 -1.19 1.47; Al(s) 1.81 -1.21 -0.85; F(l) -0.74 0.49 0.93; F(l) -1.11 -2.89 0.52; F(l) 2.24 2.13 0.52"}, "notes": ["Al(CH3)2Cl* is bound differently on the clean face (Al to 4 Al and 1 Ru; C to 1 Al; Cl to 1 Al), so the two faces' values are of unlike states."], "doubts": ["Some of these results are doubtful; see the notes after them."], "notes_on_the_results": {"doubts": ["Al(CH3)2Cl*, with the layer, moves an atom of the slab by about 0.93 Å, so it doesn't simply lie on the face as that was cut.", "In rev-vdW-DF2 1 of 6 starts of Al(CH3)2Cl* didn't stay as they were. The lowest of those moved an atom of the surface by 2.1 Å, 0.55 eV above the given state."]}, "run_times": ["a search for a fragment's layers with the learned potential PET-MAD (109 atoms): 2,915 s on 16 vCPUs (AMD EPYC).", "anneals by molecular dynamics, and relaxations with a learned potential, and not DFT (98 atoms): 119 s on one shared H100.", "relaxations with a learned potential, and not DFT, 2 runs (98 to 108 atoms): 1 s each on one shared H100.", "rev-vdW-DF2 relaxation of a slab in our DFT code, 11 runs (98 to 108 atoms): 58 to 583 s each on 16 vCPUs (AMD EPYC, Intel Xeon).", "rev-vdW-DF2 single point on a slab in our DFT code, with a search for lower electronic states, 4 runs (98 to 108 atoms): 65 to 380 s each on 16 vCPUs (AMD EPYC, Intel Xeon).", "a search for a fragment's poses with the learned potential PET-MAD (94 atoms): 673 s on 16 vCPUs (AMD EPYC).", "a search for a fragment's poses among spectators with the learned potential PET-MAD (108 atoms): 746 s on 16 vCPUs (AMD EPYC).", "r²SCAN+rVV10 single point on a slab in our DFT code, with a search for lower electronic states, 2 runs (98 to 108 atoms): 108 to 192 s each on 16 vCPUs (AMD EPYC).", "optB88-vdW single point on a slab in our DFT code, with a search for lower electronic states, 2 runs (98 to 108 atoms): 48 to 55 s each on 16 vCPUs (AMD EPYC).", "RPBE single point on a slab in our DFT code, with a search for lower electronic states, 2 runs (98 to 108 atoms): 24 to 46 s each on 16 vCPUs (AMD EPYC).", "rev-vdW-DF2 force constants of an adsorbate by finite differences in our DFT code, 2 runs (108 atoms): 410 to 1,272 s each on 16 vCPUs (AMD EPYC, Intel Xeon)."]}